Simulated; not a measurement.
{"formula": "MoAlSi", "space_group": "Fdd2", "property": "electric field gradients and quadrupole couplings", "method": {"name": "r²SCAN", "program": "dft", "known_error": "In our tests on 74 crystals, 83 quadrupole couplings of various elements lay typically 10% from the measured ones, and within 25% four times in five, though small ones can be far off."}, "notes": ["The gradients are for atoms at rest. Vzz is the tensor's principal value of largest size. A coupling is the size of eQVzz/h, for the isotope's tabulated quadrupole moment Q (Stone, IAEA, INDC(NDS)-0833, 2021)."], "caution": "Some of these results are doubtful; see the notes after them.", "structure": {"cell": {"a": 4.744, "b": 8.73, "c": 8.219}, "sites": [["Mo", "8a", 0, 0, 0], ["Al", "8a", 0, 0, 0.3395], ["Si", "8a", 0, 0, 0.6645]], "relaxed_in": "r²SCAN", "starting_structure": "a calculated one from the Alexandria database"}, "values": {"sites": {"Mo": {"Vzz_1e21_V_per_m2": -6.84, "asymmetry": 0.12, "isotope": "95Mo", "quadrupole_coupling_size_MHz": 3.64, "highest_NQR_line_MHz": 1.09}, "Al": {"Vzz_1e21_V_per_m2": -2.26, "asymmetry": 0.01, "Vzz_axis": "at 75° to its shortest bond (to Si)", "isotope": "27Al", "quadrupole_coupling_size_MHz": 8.01, "highest_NQR_line_MHz": 2.4}, "Si": {"Vzz_1e21_V_per_m2": -2.46, "asymmetry": 0.38}}}, "ground_state": {"method": "r²SCAN", "program": "dft", "energy_above_hull_meV_per_atom": 29, "magnetic_order": "none"}, "notes_on_the_results": {"notes": ["Among the atoms of Al, Vzz lies along 2 different directions.", "By Löwdin's projections, Al's p orbital along the axis of Vzz holds 0.81 electrons, and the two across it 0.68 each on average. These counts move charge from anions to cations, so they compare only between sites with like neighbours, and to about 0.03 electron. In our tests an imbalance of under 0.2 electron followed the gradient poorly.", "At Mo and Si, a coarser mesh of k-points may change the gradient by up to a quarter, or by 0.04 × 10²¹ V/m² where it is small.", "The remaining notes are on the crystal's structure and ground state.", "Another structure of this formula, one from the Materials Project in space group P3_212, lies 12 meV per atom below the crystal."]}, "run_times": {"this_property": ["r²SCAN single point with electric field gradients, 2 runs (6 atoms): 6 s (17×17×17 k-mesh) and 8 s (14×14×14 k-mesh) on 16 vCPUs (AMD EPYC).", "r²SCAN single point (6 atoms, 1,215 k-points): 15 s on 4 vCPUs (AMD EPYC).", "Together these used 4.7 vCPU-minutes."]}}